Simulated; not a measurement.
{"series": "Ions by the loss of H from BH2L (L neutral), in the gas", "what_changes": "the ligand L", "about": "These values are gathered from the members' own records, and the series may have further members that aren't given here. A pair of members is compared in the methods that have both. The methods disagree on it if two put it in opposite orders, each by more than any stated margin, and it's otherwise too close to tell if one is within that margin. Signs are counted likewise. A percentage is null where the mean size is within the margin. Agreement between methods doesn't show that they're right.", "quantities": [{"quantity": "the threshold at 0 K of dissociative attachment, with the electron on what is lost, in eV"}, {"quantity": "the threshold at 0 K of dissociative ionisation, in eV", "methods_and_checks": ["A threshold is the least energy that an electron has to bring for the parts at rest, with no barrier or resonance calculated, and a negative one means that the step gives out energy. Single points in PySCF, in a triple-zeta basis with diffuse functions (quadruple zeta for CCSD(T)), on ωB97X-D3(BJ) structures, with a shared spin–orbit shift and, unless the value is vertical, zero-point energy. A member may never have been made. Each ion has the lowest form that any start reached. Other isomers weren't searched for, and may lie lower. The check that follows covers only the members that are marked as within it. On 16 measured thresholds of dissociative ionisation (of halomethanes, three hydrides and three carbonyls), ωB97M-V is off by a mean of 0.25 eV (2.1%), which passes the limit of 3% that was set beforehand, as do its trends."], "members": [{"member": "e⁻ + BH2(CO) → BH(CO)⁺ + H + 2 e⁻ (L = CO, carbonyl)", "ωB97M-V": 13.03, "PBE0-D3(BJ)": 13.09, "r²SCAN-D4": 13.14, "B2GP-PLYP-D3(BJ)": 12.94, "CCSD(T)": 13.02}, {"member": "e⁻ + BH2(PH3) → BH(PH3)⁺ + H + 2 e⁻ (L = PH3, phosphine)", "ωB97M-V": 11.22, "PBE0-D3(BJ)": 11.21, "r²SCAN-D4": 11.28, "B2GP-PLYP-D3(BJ)": 11.05, "CCSD(T)": 11.18}, {"member": "e⁻ + BH2(AsH3) → BH(AsH3)⁺ (rearranged) + H + 2 e⁻ (L = AsH3, arsine)", "note": "BH(AsH3)⁺ has 1 stretched or broken As–H bond (2.57 Å) and 1 new B–H contact at a bonding distance (1.19 Å). So this value isn't comparable with an intact ion's.", "ωB97M-V": 10.42, "PBE0-D3(BJ)": 10.55, "r²SCAN-D4": 10.66, "B2GP-PLYP-D3(BJ)": 10.45, "CCSD(T)": 10.59}, {"member": "e⁻ + BH2(NH3) → BH(NH3)⁺ + H + 2 e⁻ (L = NH3, ammine)", "ωB97M-V": 10.33, "PBE0-D3(BJ)": 10.31, "r²SCAN-D4": 10.36, "B2GP-PLYP-D3(BJ)": 10.2, "CCSD(T)": 10.34}, {"member": "e⁻ + BH2(NMe3) → BH(NMe3)⁺ + H + 2 e⁻ (L = NMe3, trimethylamine)", "ωB97M-V": 9.77, "PBE0-D3(BJ)": 9.72, "r²SCAN-D4": 9.79, "B2GP-PLYP-D3(BJ)": 9.63, "CCSD(T)": 9.8}, {"member": "e⁻ + BH2(OH2) → BH(OH2)⁺ + H + 2 e⁻ (L = OH2, aqua)", "B2GP-PLYP-D3(BJ)": 10.26}]}, {"quantity": "the threshold at 0 K of dissociative attachment, with the electron on what remains, in eV"}]}